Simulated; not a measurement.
{"formula": "KMgF3", "space_group": "Pm-3m", "property": "the electronic and static permittivities, Born charges and optical vibrations at Γ", "method": {"name": "the dielectric response, starting from the crystal as relaxed in HSEsol", "program": "our DFT code", "run_in": "HSEsol", "as_run": ["Our DFT code calculated the response to a field and the vibrations at Γ by perturbation theory in HSEsol, for the relaxed crystal."], "by_quantity": ["birefringence: HSEsol, of the electrons alone, at long wavelengths; in size", "refractive index: HSEsol, of the electrons alone, at long wavelengths"], "in_general": "Perturbation theory gives the electronic permittivity and, except in most magnets, the Born charges. Where it can't take the ground state's functional, another stands in. Harmonic vibrations give the ions' part. Against measurements, r²SCAN's electronic permittivity was typically 5% off (HSE06's 2%), at worst 31% high or 66% low, and the top frequency 3%. Across 120 crystals, r²SCAN's static permittivity was typically 4% off below 20, and 21% above. Our DFT code gives the electrons' response and force constants. A repeat uses VASP. Our own scripts take slopes where runs give only forces or Berry phases, impose symmetry and sum rules, find the modes, and apply Gonze and Lee's formulas."}, "notes": ["Our DFT code calculated the response to a field and the vibrations at Γ by perturbation theory in HSEsol, for the relaxed crystal."], "structure": {"cell": {"a": 3.958}, "sites": [["K", "1a", 0, 0, 0], ["Mg", "1b", 0.5, 0.5, 0.5], ["F", "3c", 0, 0.5, 0.5]], "relaxed_in": "HSEsol", "starting_structure": "a measured one from the Crystallography Open Database"}, "values": {"electronic_permittivity": 2.01, "static_permittivity": 6.5, "refractive_index": 1.419, "birefringence": 0, "lowest_optical_vibration_at_Γ_in_cm⁻¹": 151, "highest_vibration_at_Γ_without_the_longitudinal_shift_in_cm⁻¹": 477, "highest_vibration_at_Γ_with_the_longitudinal_shift_in_cm⁻¹": 572}, "notes_on_the_results": {"notes": ["Electronic permittivity ε∞, with the ions held: 2.01. Well below the gap and above the vibrations, the mean gives a refractive index of 1.419.", "Born charges in e, as means over directions: K +1.18, Mg +2.01, F −1.07.", "Static permittivity, with the ions free and the cell held: 6.53. Of the 4.52 that the ions add to the mean, 2.67 comes from the vibration at 151 cm⁻¹ (kinetic energy 67% K and 28% F), 1.25 from that at 295 cm⁻¹ (56% F and 44% Mg) and 0.60 from that at 477 cm⁻¹ (69% F and 31% Mg). The polar vibrations' mean frequency, weighted by what each adds and taken over inverse squares, is 184 cm⁻¹.", "Optical vibrations at Γ, without the longitudinal shift, in cm⁻¹: 151* (×3), 191 (×3), 295* (×3), 477* (×3). Those marked * are infrared-active. The lowest one's kinetic energy is 67% K and 28% F, and the highest one's 69% F and 31% Mg. With the field that a long polar wave brings, the highest frequency in any direction is 572 cm⁻¹, and that vibration's kinetic energy is 51% F and 47% Mg."]}, "run_times": {"this_calculation": ["Our DFT code, HSEsol DFPT Γ-point phonons with their ground state (5 atoms, 128 k-points): 83 s on 16 vCPUs (AMD EPYC).", "Our DFT code, HSEsol single point (5 atoms, 54 k-points): 3 s on 16 vCPUs (AMD EPYC).", "Our DFT code, HSEsol DFPT permittivity and Born charges with their ground state (5 atoms, 54 k-points): 12 s on 16 vCPUs (Intel Xeon).", "Together these used 26 vCPU-minutes."]}}